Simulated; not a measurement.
{"formula": "BaLaSi", "space_group": "Pnma", "property": "electric field gradients and quadrupole couplings", "method": {"name": "r²SCAN", "program": "dft", "known_error": "In our tests on 74 crystals, none a known magnet or with a U, 83 quadrupole couplings lay typically 10% from the measured ones, but small ones can be far off, and in four salts with nearly degenerate d orbitals Fe's Mössbauer splittings were mostly 1.6 to 3 times too large."}, "notes": ["The gradients are for atoms at rest. Vzz is the tensor's principal value of largest size. A coupling is the size of eQVzz/h, for the isotope's tabulated quadrupole moment Q (Stone, IAEA, INDC(NDS)-0833, 2021).", "The gradients are those of the magnetic state, whose order, uneven filling of the orbitals or slight distortion can give a site a gradient or an asymmetry that the structure's symmetry forbids. Where it makes a site's atoms differ, the largest is given. An NQR line leaves out the hyperfine field of that order, which would split it.", "The remaining notes are on the crystal's structure and ground state.", "r²SCAN can give a metal moments that are too large, or that the real one lacks, and can choose the wrong order."], "caution": "Some of these results are doubtful; see the notes after them.", "values": {"sites": {"Ba": {"Vzz_1e21_V_per_m2": -4.87, "asymmetry": 0.35, "isotope": "137Ba", "quadrupole_coupling_size_MHz": 27.8, "highest_NQR_line_MHz": 14.2}, "La": {"Vzz_1e21_V_per_m2": -8.81, "asymmetry": 0.78, "Vzz_axis": "at 80° to its shortest bond (to Si)", "isotope": "139La", "quadrupole_coupling_size_MHz": 43.9, "highest_NQR_line_MHz": 8.79}, "Si": {"Vzz_1e21_V_per_m2": 0.61, "asymmetry": 0.04}}}, "structure": {"cell": {"a": 8.91, "b": 5.261, "c": 8.671}, "sites": [["Ba", "4c", 0.0153, 0.25, 0.1777], ["La", "4c", 0.1535, 0.25, 0.5998], ["Si", "4c", 0.3031, 0.25, 0.921]], "relaxed_in": "r²SCAN", "starting_structure": "a calculated one from the Alexandria database"}, "ground_state": {"method": "r²SCAN", "program": "dft", "energy_above_hull_meV_per_atom": 49, "magnetic_order": "ferromagnetic"}, "notes_on_the_results": {"notes": ["At Ba and Si, a coarser mesh of k-points may change the gradient by up to a quarter, or by 0.04 × 10²¹ V/m² where it is small."]}, "run_times": {"this_property": ["r²SCAN single point with electric field gradients, 2 runs (12 atoms, spin-polarised): 28 s (224 k-points) and 1.7 min (450 k-points) on 16 vCPUs."]}}